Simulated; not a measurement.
{"formula": "Zn2GeO4", "space_group": "R-3", "property": "relaxed structure and ground state", "method": {"name": "optB86b-vdW", "program": "VASP 6.6.1", "in_general": "The crystal is relaxed with density functional theory in VASP, a plane-wave PAW code, using optB86b-vdW, a nonlocal van der Waals functional, with spin. DFT starts from a learned potential's guess (PET-MAD or PET-OMat) where that lies near the starting structure, and from the starting structure too where the guess goes far. A few collinear magnetic orders are tried wherever a moment survives, and the relaxation keeps the starting symmetry unless such an order lowers it. All this is at 0 K, for perfectly ordered crystals, without zero-point energy, spin–orbit coupling or a Hubbard U. VASP gives the energies, forces and stresses, and our own optimiser moves the atoms and the cell, with the stress corrected for the finite cutoff."}, "values": {"volume_Å3_per_atom": 13.5, "density_g_per_cm3": 4.7, "formation_energy_eV_per_atom": -1.664, "band_gap_eV": 2.06, "least_direct_gap_eV": 2.06, "magnetic_order": "none"}, "structure": {"cell": {"a": 14.322, "c": 9.575}, "sites": [["Zn", "18f", 0.0227, 0.2123, 0.0843], ["Zn", "18f", 0.0259, 0.216, 0.4172], ["Ge", "18f", 0.0208, 0.215, 0.7498], ["O", "18f", 0.0026, 0.3283, 0.7477], ["O", "18f", 0.0857, 0.2097, 0.9041], ["O", "18f", 0.0891, 0.2112, 0.5972], ["O", "18f", 0.1021, 0.2143, 0.2499]], "relaxed_in": "optB86b-vdW", "starting_structure": "a measured one from the Crystallography Open Database", "before_relaxation": {"space_group": "R-3", "cell": {"a": 14.27, "c": 9.581}, "sites": [["Zn", "18f", 0.021, 0.215, 0.083], ["Zn", "18f", 0.021, 0.215, 0.417], ["Ge", "18f", 0.021, 0.215, 0.75], ["O", "18f", 0.001, 0.329, 0.75], ["O", "18f", 0.091, 0.221, 0.904], ["O", "18f", 0.091, 0.222, 0.597], ["O", "18f", 0.109, 0.223, 0.25]]}}, "measured": ["Measured at an unlisted temperature: a = 14.270 Å and c = 9.581 Å (Soviet Physics Crystallography 15, 387, 1970; COD 9014631). The relaxed volume is 0.7% larger. In the measured cell, the relaxed fractional coordinates put every atom within 0.15 Å of its measured place."], "notes_on_the_results": {"notes": ["Relaxed Zn₂GeO₄: space group R-3, 42 atoms in the primitive cell, 13.50 Å³ per atom, 4.70 g/cm³", "Neighbours: Zn1 and Zn2 have 4 O at 1.94 to 1.99 Å [ZnO₄ tetrahedron, angles 102 to 117°]. Ge has 4 O (3 at 1.77 and 1 at 1.78 Å) [GeO₄ tetrahedron, angles 105 to 112°]. O1, O2, O3 and O4 have 1 Ge at 1.77 to 1.78 Å and 2 Zn at 1.94 to 1.99 Å. The shortest Zn–Ge distance is 3.18 Å and Zn–Zn 3.19 Å.", "DFT ends in this structure both from the starting structure and from a learned potential's guess.", "Formation energy: −1.664 eV per atom, from hcp Zn (space group P6_3/mmc), Ge (space group Fd-3m) and O₂ molecules.", "Magnetism: no moments survive from a start with parallel spins.", "Band gap (optB86b-vdW): 2.06 eV, direct, at Γ."]}, "run_times": {"this_calculation": ["The learned potential PET-MAD, first guess at the structure, which DFT may not use (42 atoms): 16 s on 4 vCPUs (AMD EPYC).", "VASP, optB86b-vdW single point, 3 runs (42 atoms): from 3.8 min (2×2×2 k-mesh, spin-polarised, light settings) to 5.7 min (54 k-points) on 32 vCPUs, summing to 13 min.", "The learned potential PET-OMat, finite-difference Hessian to precondition DFT's relaxation, 2 runs (42 atoms): 14 to 15 s each on 4 vCPUs (Intel Xeon).", "VASP, optB86b-vdW relaxation, 2 runs (42 atoms, 2×2×2 k-mesh, 7 steps): 10 to 16 min each on 32 vCPUs.", "VASP, optB86b-vdW single point with band energies (42 atoms, 3×3×3 k-mesh, bands at 50 k-points): 12 min on 32 vCPUs (Intel Xeon).", "Together these used 27 vCPU-hours."]}}